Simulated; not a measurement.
{"formula": "Sr3SbAs", "space_group": "P2_1/c", "property": "electric field gradients and quadrupole couplings", "method": {"name": "r²SCAN+rVV10", "program": "dft", "known_error": "In our tests on 74 crystals, 83 quadrupole couplings of various elements lay typically 10% from the measured ones, and within 25% four times in five, though small ones can be far off."}, "notes": ["The gradients are for atoms at rest. Vzz is the tensor's principal value of largest size. A coupling is the size of eQVzz/h, for the isotope's tabulated quadrupole moment Q (Stone, IAEA, INDC(NDS)-0833, 2021). A site's number counts its element's sites in the structure's order.", "Spin–orbit coupling is left out, which can move the gradients at and beside Sb. In our tests it moved some heavy elements' by next to nothing, and Bi's in Bi₂Se₃ by over half.", "The remaining notes are on the crystal's structure and ground state.", "Without spin–orbit coupling, a narrow gap in r²SCAN+rVV10 of a compound of Sb, Te, Hg or Tl can be too wide as well as too narrow."], "caution": "Some of these results are doubtful; see the notes after them.", "structure": {"cell": {"a": 9.286, "b": 8.591, "c": 8.911, "beta": 98.97}, "sites": [["Sr", "4e", 0.0545, 0.0062, 0.2206], ["Sr", "4e", 0.2677, 0.1136, 0.585], ["Sr", "4e", 0.3714, 0.7042, 0.483], ["Sb", "4e", 0.413, 0.0659, 0.2639], ["As", "4e", 0.0581, 0.7177, 0.0123]], "relaxed_in": "r²SCAN+rVV10", "starting_structure": "a calculated one from the Alexandria database"}, "values": {"sites": {"Sr1": {"Vzz_1e21_V_per_m2": 8.04, "asymmetry": 0.27, "isotope": "87Sr", "quadrupole_coupling_size_MHz": 59.3, "highest_NQR_line_MHz": 9.82}, "Sr2": {"Vzz_1e21_V_per_m2": 7.53, "asymmetry": 0.56, "isotope": "87Sr", "quadrupole_coupling_size_MHz": 55.5, "highest_NQR_line_MHz": 9.02}, "Sr3": {"Vzz_1e21_V_per_m2": -4.75, "asymmetry": 0.86, "isotope": "87Sr", "quadrupole_coupling_size_MHz": 35.0, "highest_NQR_line_MHz": 5.47}, "Sb": {"Vzz_1e21_V_per_m2": -3.4, "asymmetry": 0.7, "isotope": "121Sb", "quadrupole_coupling_size_MHz": 44.7, "highest_NQR_line_MHz": 12.4}, "As": {"Vzz_1e21_V_per_m2": 5.26, "asymmetry": 0.76, "Vzz_axis": "at 67° to its shortest bond (to Sr)", "isotope": "75As", "quadrupole_coupling_size_MHz": 39.5, "highest_NQR_line_MHz": 21.6}}}, "ground_state": {"method": "r²SCAN+rVV10", "program": "dft", "energy_above_hull_meV_per_atom": 34, "magnetic_order": "none"}, "notes_on_the_results": {"notes": ["By Löwdin's projections, As's p orbital along the axis of Vzz holds 1.33 electrons, and the two across it 1.38 each on average. These counts move charge from anions to cations, so they compare only between sites with like neighbours, and to about 0.03 electron. In our tests an imbalance of under 0.2 electron followed the gradient poorly.", "Where the asymmetry is near 1, Vzz's sign and axis say little.", "The remaining notes are on the crystal's structure and ground state.", "Another structure of this formula, one built by analogy with a form of Ca₃SbAs, in space group Pmmn, lies 28 meV per atom below the crystal."]}, "run_times": {"this_property": ["r²SCAN+rVV10 single point with electric field gradients (20 atoms, 60 k-points): 26 s on 16 vCPUs (AMD EPYC).", "r²SCAN+rVV10 single point (20 atoms, 60 k-points): 32 s on 16 vCPUs (AMD EPYC).", "Together these used 15 vCPU-minutes."]}}